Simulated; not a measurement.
{"formula": "ZrCoSb", "space_group": "F-43m", "property": "sound speeds, the Debye temperature, and rough estimates of the thermal conductivity", "method": {"name": "Christoffel's equation for sound, starting from the crystal as relaxed in PBE+U (U = 3.32 eV on Co)", "program": "dft", "run_in": "PBE+U", "by_quantity": ["Debye temperature, longitudinal speed of sound, transverse speed of sound: PBE+U, from the elastic constants"], "in_general": "The elastic constants, from strained cells in the ground state's own method, give the speeds and the Debye temperature. Cahill's model gives the conductivity of a glass, and Slack's formula a rough one for the crystal, with no scattering calculated and the anharmonicity guessed from Poisson's ratio. In our test on 51 measured crystals, with r²SCAN's elastic constants, Slack's was typically off by a factor of 2.6, either way. The ground state's own program gives the stresses. Our own scripts fit the elastic constants to them, and apply the published formulas."}, "values": {"longitudinal_sound_speed_of_a_polycrystal_in_km/s": 5.5, "shear_sound_speed_of_a_polycrystal_in_km/s": 3.14, "Debye_mean_of_the_sound_speeds_in_km/s": 3.48, "highest_sound_speed_in_any_direction_in_km/s": 5.78, "lowest_sound_speed_in_any_direction_in_km/s": 2.92, "acoustic_impedance_of_a_polycrystal_in_MRayl": 43.9, "Debye_temperature_from_the_elastic_constants_in_K": 389, "least_lattice_thermal_conductivity_at_300_K_by_Cahill's_model_in_W/(m_K)": 0.83, "lattice_thermal_conductivity_at_300_K_by_Slack's_formula_in_W/(m_K)": 30.4}, "structure": {"cell": {"a": 6.091}, "sites": [["Zr", "4a", 0, 0, 0], ["Co", "4c", 0.25, 0.25, 0.25], ["Sb", "4b", 0.5, 0.5, 0.5]], "relaxed_in": "PBE+U (U = 3.32 eV on Co)", "starting_structure": "a calculated one from the Open Quantum Materials Database"}, "notes_on_the_results": {"notes": ["Sound, from the elastic constants by the DFT code's PBE+U: in a polycrystal 5.50 km/s lengthwise and 3.14 in shear, from a bulk modulus of 137 GPa, a shear modulus of 78.6 GPa and a density of 7.99 g/cm³. Its acoustic impedance is 43.9 MRayl.", "The three waves' speeds in km/s are 5.78, 2.92 and 2.92 along a. Over all directions they range from 2.92 to 5.78.", "Debye temperature: 389 K, from a mean speed of 3.48 km/s, which is over the single crystal's directions and weights the slowest waves most.", "Cahill's model gives 0.83 W/(m K) at 300 K for the conductivity that its lattice would have as a glass, which is roughly the least that it could have.", "Slack's formula gives 30 W/(m K) at 300 K, for 3 atoms in the primitive cell and a Grüneisen parameter of 1.54, which is only guessed from Poisson's ratio, 0.26. No scattering of phonons was calculated."]}, "run_times": {"this_calculation": ["PBE+U relaxation in a fixed cell for the elastic constants, 2 runs (3 atoms, 7×7×7 k-mesh, 3 steps): 9 s each on 4 vCPUs (Intel Xeon)."]}}